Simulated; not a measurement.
{"formula": "TlCrMoF6", "space_group": "C2/c", "property": "orbital make-up of the electronic states", "method": {"name": "r²SCAN+U (U = 1 eV on Cr and 2.7 eV on Mo), with Löwdin's projections of the states", "program": "our DFT code", "known_error": "In our tests on eleven compounds of Cr to Ni, VASP's U, which acts on other orbitals than our DFT code's, gave the d states 1 to 9 points more of the valence edge, in one made the lowest empty state another band's, and moved the d states' centre up by up to 0.4 eV and the anion's p down by up to 0.6 in the five where those were compared, while another choice of orbitals often changes a share by 10 to 60% of itself."}, "notes": ["Our DFT code projects the states on free atoms' orbitals, made orthogonal by Löwdin's method, and our own script averages over energy, so counts and shares are approximate.", "A shell's centre is the mean energy of the middle 80% of its filled states, over all its element's atoms, and its marks are the means around their 10% and 90% points. Its count includes its share of the bonds, so a formally empty shell has one too.", "What a shell has below the lowest energy that is counted, as in the 2s bands of N, O and F, is left out, so its count can be short.", "Energies are from the valence-band top, and states are counted down to −12 eV, or −17 for Tl 6s. A shell may have gaps between its marks, so its centre is a mean and needn't be a level. Weight in a distant band can pull a mark far out, and the centre too.", "The U lowers the filled states of the shell that it acts on and raises the empty ones, so these figures depend on its size.", "The shares of the highest filled and the lowest empty state are means over any states that are degenerate with them. Those within 0.3 eV can differ, since a flatter band nearby can outweigh that state.", "The rest of the states lies in shells that aren't named, such as most elements' outer s, or in no orbital, as between the atoms. Most metals' empty p shells aren't projected on, so their neighbours' counts and shares take in part of that weight.", "These states are calculated without spin–orbit coupling, which would split Tl 6p.", "The remaining notes are on the crystal's structure and ground state.", "The gap in r²SCAN+U may be too narrow, but a U on Mo or W can also open a gap in a crystal that is really a metal.", "r²SCAN+U can choose the wrong magnetic order, or give one to a crystal that really has none.", "With a U, an order of the d orbitals can distort a crystal far more than it really does."], "caution": "The crystal's structure or ground state is in some doubt; see the notes after the results.", "structure": {"cell": {"a": 5.827, "b": 9.451, "c": 11.821, "beta": 91.63}, "sites": [["Tl", "4a", 0, 0, 0], ["Cr", "4e", 0, 0.3235, 0.25], ["Mo", "4e", 0, 0.6583, 0.25], ["F", "8f", 0.1319, 0.4845, 0.3425], ["F", "8f", 0.1566, 0.1945, 0.8506], ["F", "8f", 0.1879, 0.1741, 0.332]], "relaxed_in": "r²SCAN+U (U = 1 eV on Cr and 2.7 eV on Mo)", "starting_structure": "a calculated one from the Alexandria database"}, "values": {"filled_shells": {"Tl 6s": {"electrons_per_atom": 1.9, "centre_eV": -4.32, "lower_mark_eV": -7.4, "upper_mark_eV": -3.3}, "Tl 6p": {"electrons_per_atom": 0.3, "centre_eV": -6.15, "lower_mark_eV": -7.4, "upper_mark_eV": -3.3}, "Cr 3d": {"electrons_per_atom": 4.3, "centre_eV": -1.67, "lower_mark_eV": -6.5, "upper_mark_eV": 0.0}, "Mo 4d": {"electrons_per_atom": 3.9, "centre_eV": -4.07, "lower_mark_eV": -7.6, "upper_mark_eV": -1.7}, "F 2p": {"electrons_per_atom": 5.6, "centre_eV": -6.08, "lower_mark_eV": -7.4, "upper_mark_eV": -4.6}}, "shares_within_0.3_eV_of_the_valence_band_top_percent": {"Cr 3d": 80, "F 2p": 13, "Mo 4d": 1, "Tl 6p": 1, "the rest": 5}, "shares_within_0.3_eV_of_the_conduction_band_bottom_percent": {"Cr 3d": 73, "F 2p": 10, "Tl 6p": 6, "Mo 4d": 3, "the rest": 7}, "shares_of_the_highest_filled_state_percent": {"Cr 3d": 81, "F 2p": 13, "Tl 6s": 1, "Mo 4d": 1, "the rest": 5}, "shares_of_the_lowest_empty_state_percent": {"Cr 3d": 69, "F 2p": 9, "Tl 6p": 8, "Mo 4d": 5, "the rest": 8}}, "ground_state": {"method": "r²SCAN+U", "program": "our DFT code", "energy_above_hull_meV_per_atom": 104, "magnetic_order": "antiferromagnetic"}, "notes_on_the_results": {"notes": ["The remaining notes are on the crystal's structure and ground state.", "The crystal's relaxation began in space group P-31c with 18 atoms in the primitive cell, and didn't keep that symmetry.", "The lowest calculated mixture of competing phases rests on the fitted energy of Mo, with which that metal's compounds are usually off by 0.1 eV for each of its atoms, and seldom by over 0.3. Alloys and other metal-rich compounds of Mo are left out in r²SCAN+U, and one of them might lower the mixture.", "The electrons with a U may settle in several states, and this is the lowest that a search found in this cell."]}, "run_times": {"this_property": ["Our DFT code, r²SCAN+U single point with density of states (36 atoms, 45 k-points, 300-point k-mesh for the density of states, spin-polarised): 11 min on 16 vCPUs (Intel Xeon)."]}}